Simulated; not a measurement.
{"formula": "Mg2CdZn2Te5", "space_group": "I-4m2", "property": "surface energy and band edges", "of": {"face": "(1 1 10)", "termination": "Mg2CdZn2Te5, with Mg2CdZn2Te5 at 2.24 Å beneath it as cut"}, "method": {"name": "r²SCAN+rVV10 on a slab, with HSE06 for the band edges that are marked so", "program": "dft", "known_error": "In our tests on ten faces, ionisation energies were on average 0.4 eV off in HSE06 and 0.8 in r²SCAN, and up to 1.1 and 1.7 too low (MgO), and seven faces' affinities 0.3 and 0.4 eV off on average, and up to 0.9 and 1.2; the surface energy is untested."}, "notes": ["The cut breaks 2.8 Mg–Te (2.77 to 2.78 Å), 2.8 Zn–Te (2.66 Å) and 1.4 Cd–Te (2.81 Å) bonds per nm², for the two new faces together.", "The slab is bare and stoichiometric. A learned potential (PET-OMat) chose its cut and starting positions, from which r²SCAN+rVV10 relaxed it, with its middle held. A reconstruction may have been missed.", "The remaining notes are on the crystal's structure and ground state.", "The gap in r²SCAN+rVV10 is typically 20 to 30% too narrow, by our tests.", "With spin–orbit coupling a gap in r²SCAN+rVV10 is usually too narrow, so it needn't be nearer the real one than the gap without."], "values": {"surface_energy_J_per_m2": 0.43, "ionisation_energy_eV": 5.6, "electron_affinity_eV": 3.7, "ionisation_energy_hse06_eV": 5.85, "electron_affinity_hse06_eV": 3.52, "gap_at_face_eV": 1.91, "tensile_surface_stress_averaged_over_directions_N_per_m": 0.2, "outer_atoms_move_out_from_slab_middle_A": {"Te": 0.19, "Mg": -0.48, "Zn": -0.6, "Cd": -0.54}}, "structure": {"cell": {"a": 4.446, "c": 31.845}, "sites": [["Mg", "4e", 0, 0, 0.1979], ["Cd", "2a", 0, 0, 0], ["Zn", "4e", 0, 0, 0.4005], ["Te", "2c", 0, 0.5, 0.25], ["Te", "4f", 0, 0.5, 0.0538], ["Te", "4f", 0, 0.5, 0.6456]], "relaxed_in": "r²SCAN+rVV10", "starting_structure": "a calculated one, made by putting other elements into a structure from the Materials Project or the Crystallography Open Database and relaxing it with the learned potential PET-OMat", "slab": {"atoms": 80, "thickness_A": 17.9, "surface_cell": {"a": 6.29, "b": 22.37, "gamma": 90.0}}}, "ground_state": {"method": "r²SCAN+rVV10", "program": "dft", "energy_above_hull_meV_per_atom": 15, "magnetic_order": "none"}, "notes_on_the_results": {"notes": ["The values leave out spin–orbit coupling, which takes the crystal's gap from 1.91 to 1.65 eV, and can move both band edges."]}, "run_times": {"this_property": ["The learned potential PET-OMat, first guess at the structure, which DFT may not use (10 atoms): 10 s on 4 vCPUs (AMD EPYC).", "The learned potential PET-OMat, screening and relaxations of candidate slabs, 4 runs (at most 128 atoms): from 31 s (1 face) to 4.1 min (14 faces) on 16 vCPUs (Intel Xeon), summing to 6.3 min.", "r²SCAN+rVV10 relaxation in a fixed cell, 8 runs (cell with vacuum): from 17 s (20 atoms, 9 k-points, 5 steps) to 2.6 min (80 atoms, 4 k-points, 5 steps) on 16 vCPUs (AMD EPYC), summing to 8.1 min.", "r²SCAN+rVV10 single point, 15 runs: from 18 s (20 atoms, 16 k-points, cell with vacuum) to 3.9 min (50 atoms, 52 k-points, cell with vacuum) on 16 vCPUs (AMD EPYC), summing to 18 min.", "r²SCAN+rVV10 single point, 7 runs: from 20 s (10 atoms, 44 k-points) to 48 s (20 atoms, 16 k-points, cell with vacuum) on 4 vCPUs (AMD EPYC), summing to 3.4 min.", "r²SCAN+rVV10 single point with band energies, 4 runs (cell with vacuum): from 44 s (40 atoms, 16 k-points, bands at 13 k-points) to 4.7 min (80 atoms, 5 k-points, bands at 15 k-points) on 16 vCPUs (AMD EPYC), summing to 9.8 min.", "r²SCAN+rVV10 single point with band energies (10 atoms, 25 k-points, bands at 1 k-point): 10 s on 4 vCPUs (AMD EPYC).", "HSE06 single point with band energies (10 atoms, 25 k-points, bands at 1 k-point): 26 s on 16 vCPUs (AMD EPYC).", "HSE06 single point (50 atoms, 2 k-points, cell with vacuum): 37 min on 32 vCPUs (AMD EPYC).", "HSE06 single point, 3 runs (cell with vacuum): from 4.4 min (20 atoms, 4 k-points) to 47 min (50 atoms, 3 k-points) on 16 vCPUs (AMD EPYC), summing to 56 min.", "Together these used 46 vCPU-hours.", "These runs were for 6 cuts of its faces together."]}}